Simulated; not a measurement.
{"formula": "BiMnO3", "space_group": "Pnma", "property": "electric field gradients and quadrupole couplings", "method": {"name": "r²SCAN+U (U = 1.7 eV on Mn)", "program": "dft", "known_error": "In our tests on 74 crystals, none a known magnet or with a U, 83 quadrupole couplings lay typically 10% from the measured ones, but small ones can be far off, and in four salts with nearly degenerate d orbitals Fe's Mössbauer splittings were mostly 1.6 to 3 times too large."}, "notes": ["The gradients are for atoms at rest. Vzz is the tensor's principal value of largest size. A coupling is the size of eQVzz/h, for the isotope's tabulated quadrupole moment Q (Stone, IAEA, INDC(NDS)-0833, 2021, and for Bi arXiv:2503.19488). A site's number counts its element's sites in the structure's order. The gradients are calculated with harder PAW data than usual, which can change the gradients at elements other than Bi by about a tenth.", "Spin–orbit coupling is left out, which can move the gradients at and beside Bi. In our tests it moved some heavy elements' by next to nothing, and Bi's in Bi₂Se₃ by over half.", "The gradients are those of the magnetic state, whose order, uneven filling of the orbitals or slight distortion can give a site a gradient or an asymmetry that the structure's symmetry forbids. Where it makes a site's atoms differ, the largest is given. An NQR line leaves out the hyperfine field of that order, which would split it.", "The remaining notes are on the crystal's structure and ground state.", "In our tests on oxides, the gap in r²SCAN with a U missed measured ones by 0.5 eV on average, and was about as often too wide as too narrow.", "r²SCAN+U can choose the wrong magnetic order, or give one to a crystal that really has none."], "caution": "Some of these results are doubtful; see the notes after them.", "structure": {"cell": {"a": 5.916, "b": 7.593, "c": 5.423}, "sites": [["Bi", "4c", 0.0678, 0.25, 0.4907], ["Mn", "4a", 0, 0, 0], ["O", "4c", 0.4708, 0.25, 0.597], ["O", "8d", 0.1776, 0.5435, 0.7083]], "relaxed_in": "r²SCAN+U (U = 1.7 eV on Mn)", "starting_structure": "a calculated one from the Materials Project"}, "values": {"sites": {"Bi": {"Vzz_1e21_V_per_m2": -11.6, "asymmetry": 0.45, "Vzz_axis": "at 47° to its shortest bond (to O)", "isotope": "209Bi", "quadrupole_coupling_size_MHz": 118, "highest_NQR_line_MHz": 19.3}, "Mn": {"Vzz_1e21_V_per_m2": -0.92, "asymmetry": 0.66, "isotope": "55Mn", "quadrupole_coupling_size_MHz": 7.34, "highest_NQR_line_MHz": 2.05}, "O1": {"Vzz_1e21_V_per_m2": 3.58, "asymmetry": 0.95, "isotope": "17O", "quadrupole_coupling_size_MHz": 2.21, "highest_NQR_line_MHz": 0.59}, "O2": {"Vzz_1e21_V_per_m2": 3.66, "asymmetry": 0.35, "isotope": "17O", "quadrupole_coupling_size_MHz": 2.26, "highest_NQR_line_MHz": 0.663}}}, "ground_state": {"method": "r²SCAN+U", "program": "dft", "energy_above_hull_meV_per_atom": 30, "magnetic_order": "ferromagnetic"}, "notes_on_the_results": {"notes": ["By Löwdin's projections, Bi's p orbital along the axis of Vzz holds 0.55 electrons, and the two across it 0.53 each on average. These counts move charge from anions to cations, so they compare only between sites with like neighbours, and to about 0.03 electron. In our tests an imbalance of under 0.2 electron followed the gradient poorly.", "Where the asymmetry is near 1, Vzz's sign and axis say little.", "The remaining notes are on the crystal's structure and ground state.", "Another structure of this formula, one from the Materials Project in space group C2/c, lies 9 meV per atom below the crystal.", "The gap depends on the magnetic order: on the k-points of the final runs in r²SCAN+U, an order with opposed spins at +6.2 meV per Mn has a gap about 0.5 eV wider than the given order's.", "The electrons with a U may settle in several states, and this is the lowest that a search found in this cell.", "The search for the ground state also went on from the structure and moments of another calculation of this crystal, which had ended lower than its usual starts, and whose times aren't counted here. That calculation began from its own structure, in space group Pnma, which may have been a measured one."]}, "run_times": {"this_property": ["r²SCAN+U single point with electric field gradients (20 atoms, 160 k-points, spin-polarised, 800 eV cutoff): 53 s on 16 vCPUs (Intel Xeon).", "r²SCAN+U single point (20 atoms, 160 k-points, spin-polarised): 32 s on 16 vCPUs (Intel Xeon).", "Together these used 23 vCPU-minutes."]}}